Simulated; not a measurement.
{"formula": "Y2Pt2Ga3", "space_group": "C2/m", "property": "relaxed structure and formation energy", "method": {"name": "r²SCAN", "program": "our DFT code", "known_error": "On alloys and other crystals with few anions or none in our tests, it missed measured formation enthalpies by 0.05 eV per atom and volumes by 1.5% on average. Its competing phases and elements may have used any of our builds. Put on one zero, their energies agreed within 0.13 meV per atom in nine of ten, but about one magnetic run in fifty ended in another state."}, "notes": ["A learned potential took the relaxation's first steps, and DFT finished it. No distortion of lower symmetry was looked for, except any that an order of spins or orbitals brings, so the crystal may be unstable against one.", "The values with spin–orbit coupling rest on a further run, with no atom moved. All the others leave it out. In our tests on six compounds, our DFT code and VASP differed by 0.01 eV per atom on average in the coupling's effect on the formation energy.", "The hull is built from a list of measured and predicted phases of these elements, in the same method. Most of those were relaxed by a learned potential and then loosely by DFT, which in a few left the potential's cell as it was.", "In our tests the cohesive energies of 22 transition metals missed by 0.4 eV per atom on average, and a compound carries its elements' errors in proportion.", "The states at the Fermi level are averaged over about 0.1 eV.", "A label such as Ga1 counts that element's sites, in the structure's order.", "The formation energy is relative to hcp Y (ferromagnetic in r²SCAN, unlike the real metal; the moments lower that metal by about 40 meV per Y atom), fcc Pt and α-Ga.", "Our list of phases has no other structure of this formula, so none was compared."], "values": {"formation_energy_eV_per_atom": -1.003, "energy_above_hull_meV_per_atom": 93, "cohesive_energy_eV_per_atom": 5.02, "band_gap_eV": 0.0, "states_at_fermi_level_per_eV_per_atom": 0.56, "unenhanced_sommerfeld_coefficient_mJ_per_K2_per_mol_of_atoms": 1.32, "density_g_per_cm3": 9.72, "volume_Å3_per_atom": 18.96, "magnetic_order": "none", "formation_energy_with_spin_orbit_eV_per_atom": -0.992, "band_gap_with_spin_orbit_eV": 0.0, "states_at_fermi_level_with_spin_orbit_per_eV_per_atom": 0.56, "dimensions_of_bonding": 3, "is_polar": false, "nearest_neighbours_Å": {"Pt–Ga": 2.59, "Y–Pt": 2.97}, "neighbours": {"Y": "4 Pt (1 at 2.97, 2 at 3.00 and 1 at 3.01 Å), 8 Ga at 3.02 to 3.32 Å and 3 Y (2 at 3.58 and 1 at 3.71 Å) [1 more Pt at 3.67 Å]", "Pt": "5 Ga (1 at 2.59 and 4 at 2.67 Å), 4 Y (1 at 2.97, 2 at 3.00 and 1 at 3.01 Å) and 1 Pt at 3.17 Å", "Ga1": "4 Pt at 2.67 Å, 2 Ga at 2.68 Å and 6 Y (2 at 3.24 and 4 at 3.32 Å) [distorted icosahedron]", "Ga2": "3 Pt (1 at 2.59 and 2 at 2.67 Å), 2 Ga at 2.68 and 2.76 Å and 5 Y (2 at 3.02, 1 at 3.22 and 2 at 3.29 Å)"}, "lowest_mixture_of_other_formulas": [{"formula": "YPtGa2", "space_group": "Cmcm", "share_of_atoms": 0.571, "formation_energy_eV_per_atom": -1.015, "structure_is_by_analogy": true}, {"formula": "YPtGa", "space_group": "Pnma", "share_of_atoms": 0.429, "formation_energy_eV_per_atom": -1.203, "structure_is_from": "the Materials Project"}], "energy_above_that_mixture_meV_per_atom": 93}, "structure": {"cell": {"a": 10.122, "b": 4.293, "c": 6.67, "beta": 113.69}, "sites": [["Y", "4i", 0.3495, 0, 0.2252], ["Pt", "4i", 0.3586, 0, 0.7803], ["Ga", "2a", 0, 0, 0], ["Ga", "4i", 0.1156, 0, 0.4395]], "relaxed_in": "r²SCAN", "before_relaxation": {"source": "a calculated one from the Alexandria database", "space_group": "C2/m", "cell": {"a": 10.108, "b": 4.346, "c": 6.71, "beta": 113.35}, "sites": [["Y", "4i", 0.3484, 0, 0.2262], ["Pt", "4i", 0.3601, 0, 0.7824], ["Ga", "2a", 0, 0, 0], ["Ga", "4i", 0.1145, 0, 0.4412]]}}, "notes_on_the_results": {"notes": ["No lower state came from starting with parallel or opposed spins."]}, "run_times": {"relaxation_and_ground_state": ["The learned potential PET-MAD, first guess at the structure, which DFT may not use (7 atoms): 15 s on 4 vCPUs (AMD EPYC).", "Our DFT code, r²SCAN single point, 7 runs (7 atoms): from 9 s (288 k-points, light settings) to 31 s (240 k-points, spin-polarised, light settings) on 4 vCPUs (AMD EPYC), summing to 2.3 min.", "Our DFT code, r²SCAN single point, 5 runs: from 8 s (7 atoms, 784 k-points) to 19 s (14 atoms, 144 k-points, spin-polarised, light settings) on 16 vCPUs (AMD EPYC), summing to 69 s.", "Our DFT code, r²SCAN relaxation (7 atoms, 288 k-points, 5 steps): 9 s on 16 vCPUs (AMD EPYC).", "Our DFT code, r²SCAN single point with band energies (7 atoms, 324 k-points, bands at 424 k-points): 10 s on 16 vCPUs (AMD EPYC).", "Our DFT code, r²SCAN single point with density of states (7 atoms, 144 k-points, 1,152-point k-mesh for the density of states): 14 s on 16 vCPUs (AMD EPYC).", "Our DFT code, r²SCAN+SOC single point with density of states (7 atoms, 144 k-points, 1,152-point k-mesh for the density of states): 25 s on 16 vCPUs (AMD EPYC).", "Together these used 44 vCPU-minutes."]}}